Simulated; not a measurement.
{"formula": "K2CuGeBr5", "space_group": "Cmc2_1", "property": "spin–orbit splittings at the band edges", "method": {"name": "r²SCAN with spin–orbit coupling", "program": "dft", "known_error": "In our tests on 11 semiconductors with no atom heavier than tellurium, r²SCAN's split-off energies were typically 5% under the measured ones (in Carrier and Wei, arXiv:cond-mat/0403409), while its gaps are usually too narrow, and its spin splittings have had only one test against measurement (Sakano et al., arXiv:1205.3005)."}, "notes": ["The bands, and so the gap, were made self-consistent with spin–orbit coupling, with no atom moved.", "Coordinates of k are in the reciprocal axes of the conventional cell.", "The remaining notes are on the crystal's structure and ground state.", "r²SCAN binds monovalent Cu in halides too weakly against divalent Cu and the metal, by 0.3 to 0.5 eV for each Cu atom in our tests against measurement. So it makes the real CuCl, CuBr and CuI unstable, and halides with less Cu too stable.", "r²SCAN+rVV10 puts Cu's and Ag's filled d levels too high, so such a compound's gap is typically 1 to 2 eV too narrow, and can close."], "caution": "Some of these results are doubtful; see the notes after them.", "structure": {"cell": {"a": 4.165, "b": 18.546, "c": 13.309}, "sites": [["K", "4a", 0, 0.1146, 0], ["K", "4a", 0, 0.1267, 0.3761], ["Cu", "4a", 0, 0.4683, 0.2441], ["Ge", "4a", 0, 0.2041, 0.68], ["Br", "4a", 0, 0.0397, 0.6568], ["Br", "4a", 0, 0.2924, 0.0367], ["Br", "4a", 0, 0.3032, 0.326], ["Br", "4a", 0, 0.3458, 0.6868], ["Br", "4a", 0, 0.5014, 0.4158]], "relaxed_in": "r²SCAN+rVV10", "starting_structure": "a calculated one from the Alexandria database"}, "values": {"r²SCAN_gap_without_the_coupling_eV": 1.35, "r²SCAN_gap_with_the_coupling_eV": 1.32, "valence_top_at": "near k = (0.03, 0.03, 0)", "conduction_bottom_at": "Γ", "valence_spin_splitting_meV": 32, "valence_spin_splitting_coefficient_α_eV_Å": 0.37, "conduction_spin_splitting_meV": 0, "conduction_spin_splitting_coefficient_α_eV_Å": "under 0.05"}, "ground_state": {"method": "r²SCAN+rVV10", "program": "dft", "energy_above_hull_meV_per_atom": 22, "magnetic_order": "none"}, "notes_on_the_results": {"notes": ["r²SCAN's gap with the coupling, 1.32 eV, is well under HSE06's with spin–orbit coupling, 2.49, which can make the spin splittings many times too large.", "Without the coupling, neither edge is a threefold level that lies clear of the other bands, so no split-off energy is given.", "Spins at the valence edge: the band's two branches lie 32 meV apart. The edge lies 0.043 Å⁻¹ from Γ, where time reversal makes them meet, and 5.5 meV higher than the band there. Near Γ they part by 2αk, with a linear coefficient α of 0.37 eV Å along [1 0 0] and next to nothing across it. The spins keep mostly to one axis, along [0 1 0]. Their component along it makes up 100% of their squared length, with each direction of k weighted by its splitting squared. Rashba's pattern makes up 49% of the spins' squared length, with the same weights.", "Spins at the conduction edge: the band's two branches lie within 1 meV of each other. Near Γ they have no splitting that is linear in k, or one with a coefficient under 0.05 eV Å. The fit gives about 0.021, which is too small to be resolved here."]}, "run_times": {"this_property": ["r²SCAN single point, 2 runs (18 atoms): 22 s (20 k-points) and 55 s (80 k-points) on 4 vCPUs (Intel Xeon).", "r²SCAN single point with band energies (18 atoms, 20 k-points, bands at 48 k-points): 34 s on 16 vCPUs (Intel Xeon).", "r²SCAN single point with band energies (18 atoms, 20 k-points, bands at 4 k-points): 18 s on 4 vCPUs (Intel Xeon).", "r²SCAN+SOC single point with band energies (18 atoms, 20 k-points, with a search for the band edges over many further k-points): 2.0 min on 16 vCPUs (Intel Xeon).", "Together these used 48 vCPU-minutes."]}}